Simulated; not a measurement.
{"formula": "C14H24N6Rb2", "space_group": "P-1", "property": "Bader charges", "method": {"name": "r²SCAN+rVV10, with Bader's analysis of the density", "program": "our DFT code", "known_error": "In our tests on over 100 crystals, our DFT code's and VASP's mean charges of an element differed by 0.01 e in the median, and by about 0.3 e at most, in perchlorates, where our DFT code's match a calculation with all the electrons."}, "notes": ["Sites are numbered by element in the order of the structure's list, and are given only where an element's atoms differ by 0.05 e or more.", "A Bader charge is not an oxidation state: in a salt it's usually smaller, and in an alloy it also counts how the atoms share the space.", "Our own script averages the atoms' charges, and gives any maximum of the density on a bond between two like atoms of a non-metal or metalloid to those atoms."], "caution": "The crystal's structure or ground state is in some doubt; see the notes after the results.", "values": {"mean_charges_e": {"Rb": 0.84, "C": 0.17, "N": -1.19, "H": 0.13}, "charges_of_unlike_sites_e": {"C1": 0.53, "C2": 0.35, "C3": -0.1, "C4": 0.35, "C5": -0.12, "C6": 0.29, "C7": -0.1, "N1": -1.13, "N2": -1.32, "N3": -1.14, "H1": -0.02, "H2": 0.36, "H3": 0.39, "H4": 0.0, "H5": 0.0, "H6": 0.01, "H7": 0.0, "H8": 0.03, "H9": 0.37, "H10": -0.01, "H11": 0.03, "H12": 0.39}, "mean_basin_volumes_Å3": {"Rb": 24.2, "C": 9.5, "N": 14.5, "H": 5.7}}, "structure": {"cell": {"a": 6.09, "b": 7.524, "c": 9.383, "alpha": 97.3, "beta": 98.8, "gamma": 104.29}, "sites": [["Rb", "2i", 0.0435, 0.2368, 0.0239], ["C", "2i", 0.1657, 0.5042, 0.7341], ["C", "2i", 0.1897, 0.9862, 0.3473], ["C", "2i", 0.2515, 0.4164, 0.6242], ["C", "2i", 0.3951, 0.1124, 0.3034], ["C", "2i", 0.4406, 0.5975, 0.1852], ["C", "2i", 0.4556, 0.4863, 0.9253], ["C", "2i", 0.4624, 0.3705, 0.6694], ["N", "2i", 0.0323, -0.002, 0.7298], ["N", "2i", 0.2546, 0.544, 0.8768], ["N", "2i", 0.4112, 0.0558, 0.1503], ["H", "2i", 0.0077, 0.5463, 0.7024], ["H", "2i", 0.0639, 0.8803, 0.6813], ["H", "2i", 0.1603, 0.105, 0.7129], ["H", "2i", 0.1693, 0.3962, 0.5105], ["H", "2i", 0.2082, 0.018, 0.4668], ["H", "2i", 0.1926, 0.8409, 0.3212], ["H", "2i", 0.2786, 0.6296, 0.1509], ["H", "2i", 0.3813, 0.2559, 0.3169], ["H", "2i", 0.4709, 0.9404, 0.1432], ["H", "2i", 0.4485, 0.8848, 0.6191], ["H", "2i", 0.4516, 0.6858, 0.4115], ["H", "2i", 0.4661, 0.8418, 0.8771]], "relaxed_in": "r²SCAN+rVV10", "starting_structure": "a measured one from the Crystallography Open Database"}, "ground_state": {"method": "r²SCAN+rVV10", "program": "our DFT code", "energy_above_hull_meV_per_atom": 134, "magnetic_order": "none"}, "notes_on_the_results": {"notes": ["The remaining notes are on the crystal's structure and ground state.", "Its volume ends 5% smaller than in the measured structure from which it began. The calculation leaves out thermal and zero-point expansion.", "At its size, the gap in r²SCAN+rVV10 is typically 20 to 40% too narrow, by our tests, and can be under half the real one."]}, "run_times": {"this_property": ["Our DFT code, r²SCAN+rVV10 single point with Bader charges (46 atoms, 112 k-points): 27 s on 16 vCPUs (AMD EPYC)."]}}